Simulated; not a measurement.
{"formula": "Hf3NiPd2GaAl2", "space_group": "Amm2", "property": "Bader charges", "method": {"name": "r²SCAN, with Bader's analysis of the density", "program": "our DFT code", "known_error": "In our tests on over 100 crystals, our DFT code's and VASP's mean charges of an element differed by 0.01 e in the median, and by about 0.3 e at most, in perchlorates, where our DFT code's match a calculation with all the electrons."}, "notes": ["A Bader charge is not an oxidation state: in a salt it's usually smaller, and in an alloy it also counts how the atoms share the space.", "Our own script averages the atoms' charges, and gives any maximum of the density on a bond between two like atoms of a non-metal or metalloid to those atoms.", "Electrons between the atoms, as in an electride, count as an atom's unless the density has a maximum there.", "The values leave out spin–orbit coupling."], "values": {"mean_charges_e": {"Hf": 1.64, "Ni": -2.39, "Pd": -2.26, "Ga": -0.34, "Al": 1.17}, "mean_basin_volumes_Å3": {"Hf": 14.1, "Ni": 21.3, "Pd": 24.5, "Ga": 16.6, "Al": 10.1}}, "structure": {"cell": {"a": 3.461, "b": 12.185, "c": 7.086}, "sites": [["Hf", "2a", 0, 0, 0], ["Hf", "4d", 0, 0.1956, 0.4051], ["Ni", "2a", 0, 0, 0.6024], ["Pd", "4e", 0.5, 0.1688, 0.101], ["Ga", "2b", 0.5, 0, 0.3519], ["Al", "4e", 0.5, 0.1221, 0.7282]], "relaxed_in": "r²SCAN", "starting_structure": "a calculated one from the Open Quantum Materials Database"}, "ground_state": {"method": "r²SCAN", "program": "our DFT code", "energy_above_hull_meV_per_atom": 10, "magnetic_order": "none"}, "run_times": {"this_property": ["Our DFT code, r²SCAN single point with Bader charges (9 atoms, 576 k-points): 56 s on 4 vCPUs (AMD EPYC)."]}}